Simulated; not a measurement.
{"reaction": "SiH4 → SiH3 + H", "what": "Loss of H from silane as a radical, in the gas", "about": "Each species is calculated as one uncharged molecule in vacuum, in its lowest form found, whatever its form in a real solid, liquid or vapour. Molecules are chosen to fill series, and some have never been made.", "series": ["Loss of H from MH4 as a radical, in the gas", "Loss of X from SiH3X as a radical, in the gas", "Loss of X from SiX4 as a radical, in the gas", "Loss of H from SiH3Z as a radical, in the gas", "Loss of H from SiHZ3 as a radical, in the gas", "Loss of H from SiHₙMe₄₋ₙ as a radical, in the gas", "Loss of H from SiHₙF₄₋ₙ as a radical, in the gas", "Loss of H from SiHₙI₄₋ₙ as a radical, in the gas", "Loss of H from SiHₙ(OMe)₄₋ₙ as a radical, in the gas", "Loss of H from SiHₙ(NEt2)₄₋ₙ as a radical, in the gas", "Loss of H from SiHₙ(NMe2)₄₋ₙ as a radical, in the gas", "Loss of H from SiHₙCl₄₋ₙ as a radical, in the gas", "Loss of H from SiHₙEt₄₋ₙ as a radical, in the gas", "Loss of H from SiHₙ(SiH3)₄₋ₙ as a radical, in the gas", "Loss of H from SiHₙBr₄₋ₙ as a radical, in the gas", "Loss of H from SiHₙ as a radical, in the gas"], "method": {"program": "The DFT code, in Gaussian basis sets, with all electrons and scalar relativity (X2C).", "structures": "Shapes, conformers and spins were searched with the learned potential OrbMol-v2. The lowest few of each spin were then relaxed in PBE0-D3(BJ), which also gave the harmonic vibrations. That used x2c-TZVPPall on C and H, and the energies' basis on other atoms.", "energies": "Single points on those structures, each with a search for lower electronic states, in x2c-TZVPPall (quadruple zeta from K on) with added diffuse functions, and with no counterpoise correction. Open shells are unrestricted, and so is a singlet where that lowers it. Each species has the spin that is lowest in ωB97M-V, which is the main method. ωB97M(2) is a double hybrid.", "CCSD(T)": "On restricted Hartree–Fock orbitals, in x2c-TZVPPall, plus MP2's change on going to x2c-QZVPPall with added diffuse functions. Hf to Hg instead have cc-pwCVTZ-PP and cc-pwCVQZ-PP, with core potentials. The valence is correlated, with any shells just under it, and the rest is frozen. It isn't extrapolated to a complete basis.", "thermal_terms": "An ideal gas at 1 bar, of rigid rotors with PBE0-D3(BJ)'s unscaled harmonic vibrations. The entropy of modes under about 100 cm⁻¹ is damped by Grimme's formula. Only one conformer counts, so entropies and free energies of floppy molecules are rough. All the methods share these terms, and the spin–orbit shift.", "charges_and_bond_orders": "Intrinsic charges and spin populations come from the DFT code's own form of intrinsic atomic orbitals, and bond orders are Wiberg–Mayer indices in similar orbitals.", "spin_orbit_coupling": "Only degenerate radicals' first-order lowering is counted, from their PBE0 orbitals, or for a free atom from the DFT code's built-in PBE atom."}, "check_against_measurements": "On 36 measured main-group bond enthalpies (nearly all to H, halogens or alkyls, and none of them to Ga or In), ωB97M-V is off by a mean of 10 kJ/mol (3.1%), and passes the marks that were set beforehand. Its changes between like molecules are 18% off, and 40 of the 40 clear ones have the right sign. The other methods' mean errors are PBE0-D3(BJ) 4.7% on 39, r²SCAN-D4 5.4% on 39, ωB97M(2) 3.3%, CCSD(T) 3.3% on 38. Cases that the two ωB97M functionals were probably fitted to don't count for those.", "check_of_the_search": "Of 139 random reactions that were searched again, with 2.5 times the effort and other random starts, 0 of 263 species and 2 of 32 saddles came out over 4 kJ/mol lower. The largest fall in a barrier was 41 kJ/mol (13%). The reaction enthalpies moved by a mean of 0.1 kJ/mol (0.04%). That leaves out 1 whose repeat hadn't ended.", "products_less_reactants": {"enthalpy_at_298_K_kJ_per_mol": {"ωB97M-V": 386.8, "PBE0-D3(BJ)": 365.3, "r²SCAN-D4": 366.0, "ωB97M(2)": 386.2, "CCSD(T)": 383.6}, "agreement": "The 5 values agree on its sign. They span 22 kJ/mol, or 6% of ωB97M-V's.", "its_parts_kJ_per_mol": {"ωB97M-V electronic energy": 406.6, "spin–orbit shift": 0.0, "PBE0-D3(BJ) zero-point energy": -25.9, "heating to 298 K": 6.1}, "PBE0-D3(BJ)_entropy_at_298_K_J_per_mol_K": 127, "ωB97M-V_Gibbs_energy_at_1_bar_kJ_per_mol": {"298 K": 349, "500 K": 322, "700 K": 295}, "D3(BJ)_dispersion's_part_of_PBE0's_value_kJ_per_mol": 0.8}, "the_broken_bond_in_PBE0-D3(BJ)": {"ligand": "H", "distances_Å": {"Si–H": 1.484}, "bond_order": 0.98, "relaxed_force_constant_N_per_m": 286, "ligand's_intrinsic_charge_e": -0.11, "ligand's_Bader_charge_e": -0.67, "electronic_energy_to_part_the_unrelaxed_fragments_kJ_per_mol": 385, "their_relaxation_afterwards_kJ_per_mol": {"the rest": -1, "the ligand": 0}}, "ceilings_on_the_rate": {"method": "A rough ceiling, as no path was searched: the equilibrium constant, times the rate at which the two products would rejoin if every collision of hard spheres 5 Å across did so, and at most kT/h. A barrier to rejoining, a change of spin or the need to line up makes the real rate lower, perhaps by powers of ten. It's the forward rate alone, in the high-pressure limit, so a small molecule at a reactor's pressure can be far slower, and a surface far faster. The rates aren't checked against measurements, and an error of 10 kJ/mol changes one 8-fold at 300 °C. The methods share their entropies, whose error can be tenfold too, and isn't in the spread.", "200 °C": {"log10_of_the_rate_per_s": {"ωB97M-V": -25.4, "PBE0-D3(BJ)": -23.0, "r²SCAN-D4": -23.1, "ωB97M(2)": -25.3, "CCSD(T)": -25.1}, "spread_across_methods_in_powers_of_ten": 2.4, "in_ωB97M-V": {"set_by": "the products' parting", "ΔH_kJ_per_mol": 389, "log10_of_the_prefactor_of_exp(−ΔH/RT)_per_s": 17.6}}, "300 °C": {"log10_of_the_rate_per_s": {"ωB97M-V": -17.9, "PBE0-D3(BJ)": -16.0, "r²SCAN-D4": -16.0, "ωB97M(2)": -17.9, "CCSD(T)": -17.6}, "spread_across_methods_in_powers_of_ten": 2.0, "in_ωB97M-V": {"set_by": "the products' parting", "ΔH_kJ_per_mol": 391, "log10_of_the_prefactor_of_exp(−ΔH/RT)_per_s": 17.7}}, "400 °C": {"log10_of_the_rate_per_s": {"ωB97M-V": -12.7, "PBE0-D3(BJ)": -11.0, "r²SCAN-D4": -11.1, "ωB97M(2)": -12.6, "CCSD(T)": -12.4}, "spread_across_methods_in_powers_of_ten": 1.7, "in_ωB97M-V": {"set_by": "the products' parting", "ΔH_kJ_per_mol": 392, "log10_of_the_prefactor_of_exp(−ΔH/RT)_per_s": 17.7}}}, "species": [{"species": "SiH4", "name": "silane", "formula": "H4Si", "spin": "singlet", "starts_relaxed": {"by the learned potential": 16, "by DFT, until clearly higher": 3}, "in_PBE0-D3(BJ)": {"bonds_to_the_centre": [{"ligand": "H", "count": 4, "distances_Å": {"Si–H": 1.484}, "bond_order": 0.98, "relaxed_force_constant_N_per_m": 286, "ligand's_intrinsic_charge_e": -0.11}], "angles_degrees": {"H–Si–H": [109]}, "centre's_charge_e": {"intrinsic": 0.46, "Bader": 2.68}, "dipole_moment_D": 0.0, "highest_filled_level_eV": -9.85, "orbital_gap_eV": 9.75, "zero_point_energy_kJ_per_mol": 81.3, "entropy_at_298_K_J_per_mol_K": 205, "strongest_harmonic_infrared_bands_[cm⁻¹,km/mol]": [[904, 364], [2238, 315]], "atoms_Å": "Si 0.000 0.000 0.000; H -0.189 -1.051 -1.030; H -1.316 0.583 0.359; H 0.622 -0.597 1.207; H 0.883 1.065 -0.537"}}, {"species": "SiH3", "name": "silyl radical", "formula": "H3Si", "spin": "doublet", "⟨S²⟩_in_ωB97M-V": 0.751, "starts_relaxed": {"by the learned potential": 16, "by DFT, until clearly higher": 3}, "in_PBE0-D3(BJ)": {"bonds_to_the_centre": [{"ligand": "H", "count": 3, "distances_Å": {"Si–H": 1.485}, "bond_order": 0.98, "relaxed_force_constant_N_per_m": 282, "ligand's_intrinsic_charge_e": -0.1}], "angles_degrees": {"H–Si–H": [111]}, "centre's_charge_e": {"intrinsic": 0.3, "Bader": 2.0}, "centre's_intrinsic_spin_population": 1.01, "dipole_moment_D": 0.01, "highest_filled_level_eV": -6.4, "orbital_gap_eV": 3.84, "zero_point_energy_kJ_per_mol": 55.4, "entropy_at_298_K_J_per_mol_K": 217, "strongest_harmonic_infrared_bands_[cm⁻¹,km/mol]": [[746, 54], [925, 114], [2195, 7], [2235, 209]], "atoms_Å": "Si 0.000 0.000 0.000; H 1.078 -0.775 -0.666; H 0.330 1.447 0.047; H -0.283 -0.531 1.358"}}, {"species": "H", "name": "hydrogen atom", "formula": "H", "smiles": "[H]", "spin": "doublet", "⟨S²⟩_in_ωB97M-V": 0.75}], "run_times": ["search over shapes, conformers and spins, with the learned potential OrbMol-v2, 2 runs (4 to 5 atoms): 9 to 11 s each on 4 vCPUs (AMD EPYC).", "PBE0-D3(BJ) relaxations and vibrations, in the DFT code, 3 runs (1 to 5 atoms): 4 to 13 s each on 4 vCPUs (AMD EPYC, Intel Xeon).", "single points in four functionals, with PBE0's charges and bond orders, in the DFT code, 3 runs (1 to 5 atoms): 7 to 12 s each on 4 vCPUs (AMD EPYC, Intel Xeon).", "CCSD(T) in a triple-zeta basis, and MP2 in a quadruple-zeta one, in the DFT code, 3 runs (1 to 5 atoms): 2 to 4 s each on 4 vCPUs (AMD EPYC).", "PBE0-D3(BJ) single points of the two unrelaxed fragments, in the DFT code (4 atoms): 2 s on 4 vCPUs (AMD EPYC)."]}